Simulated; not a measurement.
{"formula": "La2SbO2", "space_group": "I4/mmm", "property": "plasma frequency and Fermi velocity", "method": {"name": "r²SCAN", "program": "The DFT code and BoltzTraP2 26.3.1", "known_error": "In our tests on 28 metals, its plasma frequencies missed the measured ones by 13% in the median and were mostly too high, most of all in the magnets Fe and FeSn, at 1.7 and 2.6 times the measured."}, "notes": ["BoltzTraP2 interpolated the bands from 8846 irreducible k-points. The sums over the Fermi surface are at 300 K, without spin–orbit coupling. The plasma frequency is Drude's, unscreened. All electrons are taken to have one mean free path λ, which isn't calculated. Correlations that make electrons heavier are left out."], "values": {"plasma_frequency_eV": 4.06, "rms_fermi_velocity_1e5_m_per_s": 9.31, "resistivity_times_mean_free_path_1e-16_ohm_m2": 27.7, "lowest_plasma_frequency_eV": 0.29, "highest_plasma_frequency_eV": 4.97, "resistivity_times_mean_free_path_along_best_axis_1e-16_ohm_m2": 18.5, "resistivity_times_mean_free_path_along_worst_axis_1e-16_ohm_m2": null}, "structure": {"cell": {"a": 4.053, "c": 14.049}, "sites": [["La", "4e", 0, 0, 0.3373], ["Sb", "2a", 0, 0, 0], ["O", "4d", 0, 0.5, 0.25]], "relaxed_in": "r²SCAN", "starting_structure": "a calculated one, made by putting other elements into a structure from the Materials Project or the Crystallography Open Database and relaxing it with the learned potential PET-OMat"}, "ground_state": {"method": "r²SCAN", "program": "dft", "energy_above_hull_meV_per_atom": 17, "magnetic_order": "none"}, "notes_on_the_results": {"notes": ["The plasma frequency is 4.97 eV in the ab plane and 0.29 along c, with a root mean square of 4.06. On their own k-mesh, these sums have 0.17 states per eV and atom at the Fermi level.", "The resistivity times λ is 18.5 × 10⁻¹⁶ Ω m² in the ab plane and 5000 along c, with a harmonic mean of 27.7. A product of over 999 isn't given as a value, since it is only rough, and the k-mesh's noise can make it far too low.", "The remaining notes are on the crystal's structure and ground state.", "The crystal lies 17 meV per atom above another structure of this formula, one from our own calculations in space group Cmce."]}, "run_times": {"this_property": ["r²SCAN single point with band energies, 7 runs (5 atoms, 400 k-points): from 6 s (bands at 87 k-points) to 23 s (bands at 320 k-points) on 4 vCPUs (AMD EPYC), summing to 98 s.", "r²SCAN single point with band energies, 6 runs (5 atoms, 400 k-points): from 9 s (bands at 525 k-points) to 29 s (bands at 3,159 k-points) on 16 vCPUs (AMD EPYC), summing to 2.1 min.", "BoltzTraP2, band interpolation and Boltzmann transport, 5 runs (5 atoms, 2 bands): from 6 s (161 irreducible k-points) to 1.7 min (3,159 irreducible k-points) on 4 vCPUs (AMD EPYC), summing to 2.2 min.", "BoltzTraP2, band interpolation and Boltzmann transport (5 atoms, 2 bands, 8,846 irreducible k-points): 6.0 min on 32 vCPUs (AMD EPYC).", "Together these used 4.0 vCPU-hours."]}}